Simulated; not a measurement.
{"formula": "Sr2HfSnO6", "space_group": "P2_1/c", "property": "band gap", "method": {"name": "HSE06, without phonons or spin–orbit coupling, but for the values that name the coupling", "program": "dft"}, "notes": ["HSE06's band edges were sought on its k-mesh, at points where the ground state's bands lie at or near their edges, and where its own levels pointed to a narrower gap. So a place that symmetry doesn't fix is usually taken from those bands, and is only rough.", "The change that spin–orbit coupling makes to the gap is from HSE06 made self-consistent with it.", "Coordinates of k are in the reciprocal axes of the conventional cell."], "caution": "The crystal's structure or ground state is in some doubt; see the notes after the results.", "values": {"band_gap_eV": 5.96, "gap_type": "indirect", "valence_top_at": "near k = (0.37, 0.34, −0.38)", "conduction_bottom_at": "Γ", "least_direct_gap_eV": 6.02, "least_direct_gap_at": "Γ", "band_gap_with_spin_orbit_eV": 5.96, "least_direct_gap_with_spin_orbit_eV": 6.02}, "structure": {"cell": {"a": 5.745, "b": 5.762, "c": 9.949, "beta": 125.24}, "sites": [["Sr", "4e", 0.2556, 0.0246, 0.7504], ["Hf", "2a", 0, 0, 0], ["Sn", "2d", 0.5, 0, 0.5], ["O", "4e", 0.1854, 0.0128, 0.2508], ["O", "4e", 0.2549, 0.7189, 0.0346], ["O", "4e", 0.3156, 0.2202, 0.0341]], "relaxed_in": "r²SCAN", "starting_structure": "a calculated one from the Alexandria database"}, "ground_state": {"method": "r²SCAN", "program": "dft", "energy_above_hull_meV_per_atom": 0, "band_gap_eV": 4.99, "band_gap_with_spin_orbit_eV": 5.0, "magnetic_order": "none"}, "notes_on_the_results": {"notes": ["The remaining notes are on the crystal's structure and ground state.", "Learned potentials relaxed some other structures of this formula and put them higher, and DFT didn't calculate them, so one may still be lower."], "on_the_method": {"known_error": "In our tests on crystals other than halides to which it gave 4 to 6 eV, HSE06 missed 14 measured band gaps by 0.4 eV on average, nearly always too narrow, and 28 edges of absorption by as much, either way."}}, "run_times": {"this_property": ["HSE06 single point with band energies, 2 runs (20 atoms): 23 s (18 k-points, bands at 1 k-point) and 27 s (24 k-points, bands at 6 k-points) on 16 vCPUs (AMD EPYC).", "HSE06+SOC single point with band energies (20 atoms, 18 k-points, bands at 1 k-point): 2.0 min on 32 vCPUs (AMD EPYC).", "Together these used 77 vCPU-minutes."]}}